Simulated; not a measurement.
{"formula": "C8H7BrO3", "space_group": "P2_1/c", "property": "Bader charges", "method": {"name": "r²SCAN+rVV10, with Bader's analysis of the density", "program": "our DFT code", "known_error": "In our tests on over 100 crystals, our DFT code's and VASP's mean charges of an element differed by 0.01 e in the median, and by about 0.3 e at most, in perchlorates, where our DFT code's match a calculation with all the electrons."}, "notes": ["Sites are numbered by element in the order of the structure's list, and are given only where an element's atoms differ by 0.05 e or more.", "A Bader charge is not an oxidation state: in a salt it's usually smaller, and in an alloy it also counts how the atoms share the space.", "Our own script averages the atoms' charges, and gives any maximum of the density on a bond between two like atoms of a non-metal or metalloid to those atoms.", "The remaining notes are on the crystal's structure and ground state.", "In a crystal of molecules, the gap in r²SCAN+rVV10 was typically 35 to 45% narrower than by G₀W₀ in our tests."], "values": {"mean_charges_e": {"C": 0.32, "H": 0.16, "O": -1.21, "Br": -0.05}, "charges_of_unlike_sites_e": {"C1": 0.01, "C2": 0.0, "C3": -0.11, "C4": 0.0, "C5": 0.64, "C6": 0.42, "C7": -0.02, "C8": 1.63, "H1": 0.09, "H2": 0.09, "H3": 0.06, "H4": 0.07, "H5": 0.06, "H6": 0.65, "H7": 0.09, "O1": -1.15, "O2": -1.23, "O3": -1.25}, "mean_basin_volumes_Å3": {"C": 9.4, "H": 5.5, "O": 15.8, "Br": 33.7}}, "structure": {"cell": {"a": 10.555, "b": 6.234, "c": 12.008, "beta": 99.32}, "sites": [["C", "4e", 0.098, 0.2137, 0.0746], ["C", "4e", 0.1564, 0.1076, 0.5369], ["C", "4e", 0.1618, 0.0938, 0.1635], ["C", "4e", 0.2788, 0.0481, 0.5901], ["C", "4e", 0.286, 0.1473, 0.2167], ["C", "4e", 0.317, 0.5545, 0.4334], ["C", "4e", 0.3437, 0.1711, 0.6785], ["C", "4e", 0.34, 0.6469, 0.0538], ["H", "4e", 0.0018, 0.169, 0.0358], ["H", "4e", 0.1078, 0.0155, 0.4664], ["H", "4e", 0.2378, 0.0227, 0.8791], ["H", "4e", 0.3623, 0.0546, 0.9987], ["H", "4e", 0.3879, 0.6135, 0.3843], ["H", "4e", 0.4243, 0.0896, 0.3397], ["H", "4e", 0.4391, 0.1261, 0.7198], ["O", "4e", 0.2603, 0.7339, 0.4829], ["O", "4e", 0.3428, 0.0241, 0.3017], ["O", "4e", 0.4523, 0.6992, 0.0845], ["Br", "4e", 0.0793, 0.6457, 0.7164]], "relaxed_in": "r²SCAN+rVV10", "starting_structure": "a measured one from the Crystallography Open Database"}, "ground_state": {"method": "r²SCAN+rVV10", "program": "our DFT code", "energy_above_hull_meV_per_atom": 240, "magnetic_order": "none"}, "notes_on_the_results": {"notes": ["The remaining notes are on the crystal's structure and ground state.", "Its volume ends 7% smaller than in the measured structure from which it began. The calculation leaves out thermal and zero-point expansion."]}, "run_times": {"this_property": ["Our DFT code, r²SCAN+rVV10 single point with Bader charges (76 atoms, 54 k-points): 1.8 min on 16 vCPUs (Intel Xeon)."]}}